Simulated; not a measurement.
{"step": "IrI* → Ir* + I*", "face": "IrSi(011)", "about": "Part of a network of reactions for the thermal atomic layer deposition of IrSi on itself. The slab was cut from the crystal at rev-vdW-DF2's lattice (a = 5.556, b = 3.295, c = 6.265 Å), and is 7.4 Å thick, with its lowest 50% of atoms held and Si outermost. In rev-vdW-DF2 it had the lowest surface energy, by only 1 to 3%, of 38 endings of 9 low-index faces that aren't polar, each in its smallest cell, at chemical potentials midway between those of the film's equilibria with its two neighbouring solids. In rev-vdW-DF2's tests of this slab with Cl, CO and an adatom, a finer k-mesh than the energies' moved an energy of adsorption by up to 0.03 eV (1.6%), and more held layers by 0.07 eV (4.1%), where the percentages are of those energies' mean size.", "method": "Plane-wave PAW DFT in our DFT code. rev-vdW-DF2 made the structures and vibrations, from starts that learned potentials proposed, and r²SCAN+rVV10, optB88-vdW and RPBE are single points on those structures. optB88-vdW is close kin to rev-vdW-DF2, so their agreement shows little, and RPBE has no dispersion, so it binds large fragments too weakly. A star marks what is adsorbed. Each fragment is alone in its cell on a clean face, where a film that grows is crowded and rough. Energies are electronic, with no zero-point energy unless they say so. The slab is Ir48Si48, with its lowest 48 atoms held, in a cell of 1.57 nm² by 22.5 Å, with a dipole correction. Its k-mesh is 2×2 shifted for structures and 2×2 shifted for energies, which are extrapolated from a Gaussian smearing of 0.2 eV. Each energy had a search for lower electronic states. rev-vdW-DF2's also tested for a magnet, and the other methods have spin only where it found one. Wavenumbers are with the slab held still, so by the reduced mass the stretch of a bond to one of its atoms is too low, by up to about half where that atom is much the lighter. Reactants and products are each at their lowest found, and apart, from runs that aren't among those timed here. Atoms count as bonded within 1.22 times the sum of their covalent radii plus 0.1 Å, and hollows of different stacking aren't told apart.", "search": "The learned potential PET-MAD began 18 scans and 40 guesses with the bonds half made, and refined the lowest, which it also tried at 24 other places. Another learned potential climbed from 32 copies of the lowest tops. DFT tried 4 of the lowest paths, and a lower one may exist. Moves between sites and conformers are taken to be faster than the step. One calculator jumped between all these structures, which is the likely cause of any warning on its trajectory's energy.", "known_errors": ["Against 15 barriers of small molecules on Ru, Rh, Ir and NiAl, derived from measurements (three are those of functionals that match molecular beams, one of them RPBE), the mean absolute error was 0.41 eV (46% of the mean size) in rev-vdW-DF2, 0.50 (55%) in r²SCAN+rVV10, 0.35 (39%) in optB88-vdW and 0.16 (18%) in RPBE. On average rev-vdW-DF2 put the 7 from the gas 0.56 eV (77%) too low, the 5 splittings on the surface 0.29 eV (31%) too low and the 3 recombinations 0.28 eV (22%) too high. In rev-vdW-DF2, 29 differences between them of over 0.2 eV (0.87 on average) were 58% off, and 86% had the right sign. So rev-vdW-DF2 missed our pass mark (0.2 eV and 25%, with differences under 50% off and 85% right in sign). RPBE met it. Trends between faces are barely tested. No measured case had a halogen, a precursor or a large ligand, or was on Mo or a silicide.", "In all 26 whole reactions that were checked against tabulated enthalpies (of metal halides, carbonyls and RuO₄), all four methods put the way from the gaseous precursor to the film too far uphill, by a mean 1.6 to 1.9 eV a molecule (47% to 57% of the mean size). Their spread doesn't show this error, and how it's shared among the steps is unknown.", "A random 162 steps were searched again on PET-MAD alone, about three times as hard and from another seed. In rev-vdW-DF2 its top was over 0.1 eV lower (about 14% of a typical barrier) in 24, and that much higher in 11. Only 10 of the lower ones were converged saddles that lead to the products, and those were at most 0.5 eV lower.", "As a test of the program alone, VASP made r²SCAN+rVV10 single points on the same structures for 1099 steps of smaller fragments without spin. Its barriers differed from our DFT code's by a mean 0.004 eV (0.6% of their mean size), and by at most 0.03."], "outcome": "The top is a saddle that was converged on DFT's forces, with a negative curvature along its mode. DFT relaxations from its two sides gave the structures before and after it. Those could stop at 0.05 eV/Å, so either may be a shelf and no true minimum.", "top_above_the_reactants_eV": {"rev-vdW-DF2": 0.54, "r²SCAN+rVV10": 0.57, "optB88-vdW": 0.5, "RPBE": 0.42, "range": "0.15 eV, 30% of their mean size (0.07 eV without RPBE)"}, "reaction_energy_eV": {"rev-vdW-DF2": 0.56, "r²SCAN+rVV10": 0.61, "optB88-vdW": 0.51, "RPBE": 0.41, "range": "0.20 eV, 38% of their mean size (0.10 eV without RPBE)", "signs": "agree"}, "rates": {"about": "By transition-state theory, at kT/h over the highest in free energy of the top and the two sides, with no tunnelling, diffusion or count of equivalent paths. Where two fragments meet, a constant is per site, and is to be multiplied by both coverages. The adsorbate's atoms vibrate harmonically on a rigid slab, with imaginary modes and those under 50 cm⁻¹ raised to that, which understates the entropy of what is loosely bound.", "°C": [200, 300, 400], "forward": {"rev-vdW-DF2_zero_point_change_to_the_top_eV": -0.01, "rev-vdW-DF2_prefactor_over_the_top_at_300_°C_per_s": "1.6e+12", "log10_rate_constant_per_s": {"rev-vdW-DF2": [6.5, 7.5, 8.2], "r²SCAN+rVV10": [6.1, 7.2, 8.0], "optB88-vdW": [6.9, 7.8, 8.5], "RPBE": [7.8, 8.6, 9.1], "range": [1.7, 1.4, 1.1], "range_without_RPBE": [0.8, 0.6, 0.5]}}, "backward": {"rev-vdW-DF2_zero_point_change_to_the_top_eV": 0.0, "rev-vdW-DF2_prefactor_over_the_top_at_300_°C_per_s": "1.7e+12", "log10_rate_constant_per_s": {"rev-vdW-DF2": [12.6, 12.5, 12.5], "r²SCAN+rVV10": [12.7, 12.6, 12.5], "optB88-vdW": [12.4, 12.4, 12.4], "RPBE": [12.2, 12.2, 12.2], "range": [0.5, 0.4, 0.3], "range_without_RPBE": [0.3, 0.2, 0.1]}}}, "in_rev-vdW-DF2": {"apart": {"IrI*": "Ir to 4 Ir and 2 Si; I to 1 Ir", "Ir*": "Ir to 4 Ir and 2 Si", "I*": "I to 1 Si"}, "along_the_path": {"before": {"eV_against_the_top_on_the_structures_mesh": -0.53, "parting_Ir1–I2_Å": 2.6, "bonded": "Ir to 4 Ir and 2 Si; I to 1 Ir"}, "top": {"eV_against_the_top_on_the_structures_mesh": 0.0, "parting_Ir1–I2_Å": 3.79, "bonded": "Ir to 4 Ir and 2 Si; I to 1 Si"}, "after": {"eV_against_the_top_on_the_structures_mesh": -0.04, "parting_Ir1–I2_Å": 4.68, "bonded": "Ir to 4 Ir and 2 Si; I to 1 Si"}}, "at_the_top": {"bonds_to_the_slab_Å": {"Ir1–Si(s)": [2.25, 2.36], "Ir1–Ir(s)": [2.58, 2.72, 2.73, 2.83], "I2–Si(s)": [2.53]}, "bader_charge_e": -1.26, "bader_charges_e": {"Ir1": -0.83, "I2": -0.43}, "work_function_eV": {"clean": 4.95, "with_it": 5.05}, "d_band_centre_of_the_bonded_atoms_when_clean_eV": -2.11, "largest_move_of_a_slab_atom_Å": 0.55, "wavenumbers_cm-1": "25i 36 114 128 132 150", "structure_Å": "Ir1 0.00 0.00 0.68; I2 -2.63 1.82 2.71; Si(s) -0.13 0.12 -1.67; Ir(s) 1.92 1.29 -0.76; Ir(s) -2.40 -0.22 -0.80; Ir(s) -0.45 -2.18 -0.63; Ir(s) -0.69 2.32 -0.57; Si(s) 1.93 -1.14 0.45; Si(s) -3.01 2.01 0.21"}}, "notes": ["In r²SCAN+rVV10 the top lies below the reactants or the products, so the barrier is only the rise to the higher of those."], "run_times": ["a search for a fragment's poses with the learned potential PET-MAD (98 atoms): 158 s on 16 vCPUs (AMD EPYC).", "a search for a step's saddles with the learned potential PET-MAD (98 atoms): 759 s on 16 vCPUs (AMD EPYC).", "rev-vdW-DF2 search for a saddle and its ends in our DFT code, with the learned potential PET-MAD choosing the steps, 2 runs (98 atoms): 826 to 3,519 s each on 16 vCPUs (AMD EPYC, Intel Xeon).", "rev-vdW-DF2 relaxation of a slab in our DFT code (96 atoms): 55 s on 16 vCPUs (AMD EPYC).", "rev-vdW-DF2 single point on a slab in our DFT code, with a search for lower electronic states, 3 runs (96 to 98 atoms): 24 to 870 s each on 16 vCPUs (AMD EPYC, Intel Xeon).", "r²SCAN+rVV10 single point on a slab in our DFT code, with a search for lower electronic states, 2 runs (96 to 98 atoms): 121 to 126 s each on 16 vCPUs (AMD EPYC).", "optB88-vdW single point on a slab in our DFT code, with a search for lower electronic states, 2 runs (96 to 98 atoms): 24 to 41 s each on 16 vCPUs (AMD EPYC).", "RPBE single point on a slab in our DFT code, with a search for lower electronic states, 2 runs (96 to 98 atoms): 22 to 59 s each on 16 vCPUs (AMD EPYC, Intel Xeon).", "searches for saddles and their ends with a learned potential, and not DFT (98 atoms): 17 s on one shared H100.", "rev-vdW-DF2 force constants of an adsorbate by finite differences in our DFT code (98 atoms): 323 s on 16 vCPUs (Intel Xeon)."]}